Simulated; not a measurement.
{"compound": "Al2(CH2SiMe3)4(dmae)2", "formula": "C24H64Al2N2O2Si4", "g_per_mol": 579.1, "ligands_with_charges_guessed_from_their_bond_lengths": {"CH2SiMe3": "C[Si](C)(C)[CH2-], bound by 1 C in the start", "dmae": "CN(C)CC[O-], bound by 1 N and 1 O to 2 metal atoms in the start"}, "crystal": "This packing is hypothetical. The start is the measured structure of In2(CH2SiMe3)4(dmae)2 (at 150 K, Blake et al., 2011, doi:10.1021/om101166s; COD 4064162), with its In replaced by Al. A real crystal of the compound, if there is one, may pack or join in another way, which would probably make it less volatile. As it's used here, it's in C2/c and is made of molecules, with 2 C24H64Al2N2O2Si4 in a primitive cell.", "method": "Plane-wave PAW DFT in VASP 6.6.1, at 520 eV, without spin–orbit coupling. rev-vdW-DF2 relaxed the crystal, with its cell and in its starting symmetry unless a mode at Γ proved clearly unstable, and the free molecule. r²SCAN-D4, r²SCAN+rVV10 and, in all but the dearest crystals, PBE0-D4 are single points on those structures. The compound is taken to stay this crystal and to evaporate whole: melting, other crystal forms, the loss of a ligand and decomposition weren't calculated, so a value doesn't show that it can be sublimed. Each molecule is in a cube that keeps it over 9 Å from its images, with a dipole correction. The crystal's k-mesh is 2×2×1 for its energies, in a primitive cell of 9.7×9.9×21.3 Å, and repeats over at least 10.5 Å for its relaxation. PBE0's exact exchange is cut off at 7 Å in both phases. No other size of molecule was tried in the vapour. Its vibrations weren't calculated, so it has no vapour pressure, and the crystal's stability is untested.", "known_errors": ["In a check against measurements, rev-vdW-DF2 met our marks for enthalpies and temperatures, but missed our mark for changes between like compounds. They're mostly halides, carbonyls, cyclopentadienyls and β-diketonates, with no amide or alkoxide. Some vibrations, single points and gases' shapes were redone after its first scores.", "On 69 measured crystals the enthalpy's mean error was 13% in rev-vdW-DF2, 13% in r²SCAN-D4, 19% in r²SCAN+rVV10 and 11% in PBE0-D4, with biases of +8%, +3%, +17% and +3%. Part of that is the measurements', as two of one compound differ by 13% on average, in the 39 that have several. In rev-vdW-DF2 the change between 92 like pairs was off by 14 kJ/mol (81% of its mean size), with the right sign in 40 of the 53 changes of 10 kJ/mol or more.", "On 29, the kelvins at which a measured pressure is reached were off by 8%, 12%, 8% and 12%, in that order of methods, and the pressures by a mean 1.0, 1.6, 1.0 and 1.7 powers of ten. For the 16 metal-organics, hypothetical packings included, log10 of the calculated pressure over the measured one averaged +1.2, +1.9, +0.1 and +2.4, and 9 M(acac)3's entropies of sublimation were 12 to 20% too high, which r²SCAN+rVV10's high enthalpies offset.", "Hypothetical packings were off by 24% in 25 enthalpies and 15% in 6 temperatures, in rev-vdW-DF2. The worst temperature, ZrBr4's, was off by -44%.", "A second DFT program, our DFT code, repeated 44 early crystals' static energies on the same structures. It differed by a mean 1.5% in r²SCAN+rVV10, but was always lower in rev-vdW-DF2: by 4 to 7% for compounds with carbon, and by up to 18% for halides.", "In small crystals, 680 eV (six tested) or finer grids (five) moved the static energies by 0.6% at most. Another 3 Å on the least vacuum and the mesh's least repeat (eleven) moved them by up to 0.3%, or 2% in SbI3. A larger cell for the vibrations moved six crystals' entropies by up to 1.6%, and their lowest optical modes by up to 7%, but in 39 whose first cell had forces of over 0.04 eV/Å it moved the entropy by up to 6%, and in 17 of those a low mode by 10 to 58%. ", "For a random 30 early molecules of over 35 atoms, a longer search of the gas's shapes, from another seed, gained at most 0.6 kJ/mol (0.3% of the static energy). "], "spin": {"net_unpaired_electrons": "0", "about": "No other spin of the crystal's own molecule was calculated. The monomer's spin was chosen separately."}, "sublimation": [{"change": "Al2(CH2SiMe3)4(dmae)2, crystal → Al2(CH2SiMe3)4(dmae)2, gas", "static_energy_kJ_per_mol": {"rev-vdW-DF2": 180.3, "r²SCAN-D4": 158.1, "r²SCAN+rVV10": 181.4, "PBE0-D4": 150.3, "range": "31.1 kJ/mol, 19% of their mean size"}, "enthalpy_at_298_K_kJ_per_mol_guessed_as_2RT_less": {"rev-vdW-DF2": 175.3, "r²SCAN-D4": 153.2, "r²SCAN+rVV10": 176.4, "PBE0-D4": 145.4, "range": "31.0 kJ/mol, 19% of their mean size"}}, {"change": "1/2 Al2(CH2SiMe3)4(dmae)2, crystal → AlC12H32NOSi2 (the monomer), gas", "static_energy_kJ_per_mol": {"rev-vdW-DF2": 148.9, "r²SCAN-D4": 139.2, "r²SCAN+rVV10": 152.4, "PBE0-D4": 134.9, "range": "17.5 kJ/mol, 12% of their mean size"}, "enthalpy_at_298_K_kJ_per_mol_guessed_as_2RT_less": {"rev-vdW-DF2": 143.9, "r²SCAN-D4": 134.2, "r²SCAN+rVV10": 147.5, "PBE0-D4": 130.0, "range": "17.5 kJ/mol, 13% of their mean size"}}], "parts_of_the_first_static_energy_kJ_per_mol": {"parting_the_rigid_molecules_in_rev-vdW-DF2": 188.0, "their_relaxing_in_the_gas_in_rev-vdW-DF2": -7.7, "the_D4_term_of_r²SCAN-D4": 112.1, "the_D4_term_of_PBE0-D4": 173.5}, "in_rev-vdW-DF2": {"mean_bonds_Å": {"relaxed_crystal": {"Al–O": 1.911, "Al–C": 2.003, "Al–N": 2.372}, "gas": {"Al–O": 1.909, "Al–C": 1.997, "Al–N": 2.455}}, "crystal": {"density_g_per_cm3": 1.085, "short_contacts_between_molecules_Å": {"H···H": 2.15, "C···H": 2.8, "C···C": 3.7}, "space_group": "C2/c", "hall_symbol": "-C 2yc", "cell_Å_and_degrees": [9.708, 17.301, 21.307, 90.0, 97.784, 90.0], "fractional_sites": "Si 0.2054 0.3571 0.6585; Si 0.2114 0.0704 0.6062; Al 0.4375 0.2061 0.6814; O 0.6095 0.2139 0.7327; N 0.5999 0.1979 0.6079; C 0.7389 0.1948 0.7123; C 0.6507 0.2743 0.5907; C 0.5541 0.1550 0.5492; C 0.7115 0.1557 0.6477; C 0.2586 0.4064 0.7371; C 0.0405 0.2994 0.6609; C 0.1548 0.4366 0.5987; C 0.0539 0.0533 0.6479; C 0.1569 0.1451 0.5429; C 0.7445 0.4776 0.5634; C 0.3547 0.3001 0.6371; C 0.3678 0.0978 0.6635; H 0.7981 0.1549 0.7464; H 0.8020 0.2476 0.7102; H 0.5687 0.3040 0.5592; H 0.6785 0.3101 0.6330; H 0.7436 0.2679 0.5660; H 0.4693 0.1871 0.5211; H 0.6403 0.1480 0.5204; H 0.5167 0.0973 0.5602; H 0.8076 0.1534 0.6250; H 0.6757 0.0960 0.6532; H 0.3370 0.4510 0.7309; H 0.3073 0.3656 0.7733; H 0.1710 0.4355 0.7554; H 0.9953 0.2814 0.6128; H 0.9625 0.3359 0.6799; H 0.0559 0.2471 0.6904; H 0.1209 0.4130 0.5511; H 0.2429 0.4759 0.5949; H 0.0678 0.4711 0.6123; H 0.0296 0.1039 0.6761; H 0.9618 0.0415 0.6128; H 0.0692 0.0032 0.6800; H 0.2411 0.1605 0.5155; H 0.0705 0.1219 0.5091; H 0.1210 0.1987 0.5635; H 0.8277 0.4852 0.5335; H 0.7771 0.4309 0.5975; H 0.6504 0.4582 0.5324; H 0.4401 0.3433 0.6401; H 0.3329 0.2851 0.5861; H 0.3520 0.0729 0.7099; H 0.4558 0.0641 0.6497"}, "gas": {"Al2(CH2SiMe3)4(dmae)2": {"search": "The learned potential OrbMol-v2 relaxed 40 shaken starts, with any groups turned, and no other isomer tried. DFT relaxed the shape that it has in the crystal's start, and the potential's lowest. They ended within 0.3 kJ/mol.", "ligand_atoms_at_bonding_distance": "Al has 2 C and 1 N and 2 O (×2)", "dipole_D": 1.21, "structure_Å": "Si -2.698 1.251 2.735; Si -2.510 3.205 -2.021; Si 2.355 -2.138 2.490; Si 2.815 -2.416 -2.626; Al -0.493 1.413 0.116; Al 0.504 -1.383 -0.293; O 1.087 0.416 0.174; O -1.091 -0.427 -0.112; N 1.276 3.106 0.291; N -1.235 -3.001 -0.911; C 2.397 0.949 0.024; C -2.359 -0.852 -0.594; C 1.722 3.318 1.678; C 0.994 4.414 -0.315; C -1.850 -3.648 0.261; C -0.851 -4.042 -1.872; C 2.301 2.381 -0.480; C -2.170 -2.041 -1.524; C -2.313 -0.548 3.168; C -4.292 1.341 1.722; C -3.047 2.162 4.354; C -4.095 2.197 -2.239; C -2.830 4.468 -0.651; C -2.237 4.177 -3.620; C 1.879 -0.574 3.439; C 4.066 -1.925 1.715; C 2.515 -3.538 3.751; C 4.392 -1.427 -2.298; C 2.767 -2.802 -4.477; C 2.986 -4.066 -1.719; C -1.230 2.010 1.865; C -1.039 2.091 -1.688; C 1.026 -2.537 1.241; C 1.290 -1.442 -2.135; H 2.972 0.345 -0.698; H 2.930 0.904 0.991; H -3.012 -1.116 0.259; H -2.851 -0.033 -1.144; H 0.953 3.879 2.224; H 1.874 2.361 2.191; H 2.672 3.892 1.702; H 0.181 4.903 0.240; H 1.887 5.071 -0.286; H 0.682 4.289 -1.359; H -2.782 -4.177 -0.026; H -1.144 -4.373 0.685; H -2.086 -2.909 1.036; H -0.105 -4.704 -1.410; H -1.726 -4.653 -2.174; H -0.412 -3.588 -2.769; H 3.291 2.882 -0.418; H 1.984 2.379 -1.536; H -3.149 -2.513 -1.756; H -1.722 -1.699 -2.471; H -1.552 -0.593 3.966; H -1.901 -1.086 2.301; H -3.204 -1.087 3.528; H -4.542 2.386 1.472; H -5.136 0.930 2.300; H -4.233 0.781 0.777; H -3.306 3.217 4.168; H -2.163 2.149 5.013; H -3.884 1.705 4.908; H -4.412 1.706 -1.306; H -4.922 2.853 -2.558; H -3.974 1.420 -3.012; H -2.992 3.981 0.323; H -1.993 5.175 -0.539; H -3.730 5.062 -0.884; H -2.087 3.499 -4.476; H -3.094 4.830 -3.854; H -1.341 4.817 -3.547; H 2.707 -0.202 4.066; H 1.023 -0.777 4.103; H 1.569 0.229 2.751; H 4.822 -1.745 2.498; H 4.116 -1.084 1.007; H 4.369 -2.834 1.170; H 2.819 -4.479 3.262; H 1.555 -3.724 4.259; H 3.265 -3.307 4.525; H 4.578 -1.277 -1.223; H 5.267 -1.959 -2.707; H 4.354 -0.436 -2.781; H 2.713 -1.877 -5.074; H 3.661 -3.360 -4.802; H 1.884 -3.411 -4.733; H 3.012 -3.930 -0.626; H 2.156 -4.752 -1.952; H 3.920 -4.569 -2.018; H -0.401 1.880 2.592; H -1.395 3.105 1.809; H -1.181 1.192 -2.323; H -0.166 2.596 -2.143; H 0.110 -2.636 1.858; H 1.221 -3.556 0.849; H 1.492 -0.387 -2.416; H 0.493 -1.751 -2.838"}, "AlC12H32NOSi2 (the monomer)": {"search": "The learned potential OrbMol-v2 relaxed 72 shaken starts, with its groups turned and its ligands swung about the metal. DFT relaxed the shape that it has in the crystal's start, and the potential's lowest. The second ended lower, by 10.8 kJ/mol.", "net_unpaired_electrons": 0, "ligand_atoms_at_bonding_distance": "Al has 2 C and 1 N and 1 O", "dipole_D": 5.87, "structure_Å": "Si 1.422 2.045 1.389; Si 0.910 -1.478 -2.529; Al -0.385 -0.423 0.273; O -1.473 0.857 -0.303; N -1.965 -1.055 1.495; C -2.824 0.756 0.063; C -1.989 -0.294 2.765; C -2.006 -2.503 1.781; C -3.107 -0.648 0.620; C 1.590 2.696 -0.373; C 2.996 2.479 2.340; C -0.027 2.939 2.206; C 0.048 -0.093 -3.474; C 2.649 -0.922 -2.049; C 1.078 -2.969 -3.676; C 1.125 0.193 1.390; C -0.077 -1.910 -0.995; H -3.492 0.926 -0.805; H -3.088 1.528 0.818; H -1.139 -0.601 3.387; H -1.902 0.780 2.561; H -2.930 -0.490 3.311; H -2.920 -2.766 2.344; H -1.982 -3.064 0.839; H -1.127 -2.780 2.380; H -4.060 -0.703 1.180; H -3.143 -1.372 -0.209; H 0.679 2.485 -0.956; H 2.449 2.248 -0.899; H 1.741 3.789 -0.370; H 2.933 2.144 3.389; H 3.179 3.566 2.346; H 3.876 1.992 1.889; H -0.947 2.793 1.617; H 0.164 4.023 2.266; H -0.206 2.580 3.234; H 0.621 0.198 -4.369; H -0.954 -0.412 -3.808; H -0.090 0.802 -2.847; H 2.632 -0.006 -1.438; H 3.169 -1.701 -1.467; H 3.257 -0.713 -2.945; H 1.589 -3.805 -3.170; H 0.090 -3.333 -4.002; H 1.658 -2.721 -4.581; H 1.000 -0.127 2.443; H 2.044 -0.313 1.035; H -1.049 -2.314 -1.343; H 0.444 -2.740 -0.478"}}}, "run_times": ["r²SCAN single point on a molecule, to choose its spin, in VASP (98 atoms): 93 s on 32 vCPUs (AMD EPYC).", "rev-vdW-DF2 relaxation of a crystal and its cell in VASP (196 atoms): 8,299 s on 16 vCPUs (AMD EPYC).", "single points on a crystal, up to r²SCAN+rVV10, in VASP (196 atoms): 2,149 s on 16 vCPUs (AMD EPYC).", "single points on a crystal, up to PBE0, in VASP (196 atoms): 16,351 s on 16 vCPUs (AMD EPYC).", "rev-vdW-DF2 single point on a molecule in its crystal's shape, in VASP (98 atoms): 182 s on 32 vCPUs (Intel Xeon).", "a search of a molecule's shapes, with the learned potential OrbMol-v2, 3 runs (49 to 98 atoms): 221 to 275 s each on 8 vCPUs (Intel Xeon).", "rev-vdW-DF2 relaxation of a molecule in VASP, 2 runs (98 atoms): 804 to 908 s each on 32 vCPUs (AMD EPYC).", "single points on a molecule, up to r²SCAN+rVV10, in VASP (98 atoms): 510 s on 32 vCPUs (AMD EPYC).", "single points on a molecule, up to PBE0, in VASP (98 atoms): 1,276 s on 32 vCPUs (AMD EPYC).", "r²SCAN single point on a molecule, to choose its spin, in VASP (49 atoms): 95 s on 16 vCPUs (AMD EPYC).", "rev-vdW-DF2 relaxation of a molecule in VASP, 2 runs (49 atoms): 332 to 1,164 s each on 16 vCPUs (AMD EPYC).", "single points on a molecule, up to r²SCAN+rVV10, in VASP (49 atoms): 464 s on 16 vCPUs (Intel Xeon).", "single points on a molecule, up to PBE0, in VASP (49 atoms): 488 s on 16 vCPUs (Intel Xeon)."]}